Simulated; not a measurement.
{"formula": "La5CoIn2", "space_group": "Pbam", "property": "magnetic ground state among collinear orders", "method": {"name": "r²SCAN", "program": "dft", "known_error": "On metals of V to Ni other than oxides and halides in our tests, it told rightly whether a magnet has a net moment or is an antiferromagnet in 82 of 96, made strong magnets' net moments 14% too large on average, and gave moments to 13 of 22 that have no magnetic order. Its competing phases and elements may have used any of our builds. Put on one zero, their energies agreed within 0.13 meV per atom in nine of ten, but about one magnetic run in fifty ended in another state."}, "notes": ["The moments are spins alone, and a site's is that within a sphere whose radius is about 0.4 of its atom's shortest bond.", "A label such as La1 counts that element's sites, in the structure's order.", "r²SCAN puts the magnetic metals Cr, Fe and Co too low in energy beside many of their compounds, so one that has been made can seem unstable, most of all where that element is among its competing phases.", "Plain r²SCAN's moments in the antiferromagnetic metals that we tested were about right where the measured ones are large, but 1 to 2 μB too high where those are about 2 μB or less. Plain r²SCAN also gives moments, small or large, to many metals that have no magnetic order."], "caution": "Some of these results are doubtful; see the notes after them.", "structure": {"cell": {"a": 8.236, "b": 12.392, "c": 4.96}, "sites": [["La", "2a", 0, 0, 0], ["La", "4g", 0.1199, 0.3116, 0], ["La", "4h", 0.1862, 0.5692, 0.5], ["Co", "2c", 0, 0.5, 0], ["In", "4h", 0.0836, 0.8324, 0.5]], "relaxed_in": "r²SCAN", "starting_structure": "a calculated one from the Alexandria database"}, "values": {"magnetic_order": "antiferromagnetic", "kind_of_order_is_decided_in_this_method": true, "net_moment_μB_per_formula_unit": 0.0, "site_moments_μB": {"La1": [0.1, -0.1], "Co": [0.44, -0.44]}, "list_of_orders": [{"order": "the ground state's order (spins opposed in all of the Co–Co pairs at 4.96 Å and all at 7.44 Å)", "energy_meV_per_magnetic_atom": -7.1}, {"order": "spins opposed in none of the Co–Co pairs at 4.96 Å and all at 7.44 Å (0.2 μB on Co)", "energy_meV_per_magnetic_atom": -4.9}, {"order": "spins opposed in all of the Co–Co pairs at 4.96 Å and none at 7.44 Å", "energy_meV_per_magnetic_atom": -3.5}, {"order": "no moments", "energy_meV_per_magnetic_atom": 0}]}, "ground_state": {"method": "r²SCAN", "program": "dft", "energy_above_hull_meV_per_atom": 45}, "notes_on_the_results": {"notes": ["By their coarse meshes of k-points, the list's energies can be several meV off.", "Spins are opposed in all of the Co–Co pairs at 4.96 Å. DFT often gives a metal weak moments that the real one lacks, so this one's may not be real.", "This is the lowest state found from 14 collinear starts. The list's distances and energies, per Co, are from rougher runs with fewer k-points, on the structure relaxed from parallel spins. With the full k-points, and relaxed only where that promised a gain, this state lies 5.1 meV per Co below the state without moments. Relaxing this order promised next to no gain, so its structure is the one to which the parallel start relaxed."]}}